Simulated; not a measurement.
{"formula": "MnIn2HfO6", "space_group": "R3", "property": "Bader charges", "method": {"name": "r²SCAN+U (U = 1.7 eV on Mn), with Bader's analysis of the density", "program": "our DFT code", "known_error": "In our tests on over 100 crystals, our DFT code's and VASP's mean charges of an element differed by 0.01 e in the median, and by about 0.3 e at most, in perchlorates, where our DFT code's match a calculation with all the electrons."}, "notes": ["A Bader charge is not an oxidation state: in a salt it's usually smaller, and in an alloy it also counts how the atoms share the space.", "Our own script averages the atoms' charges, and gives any maximum of the density on a bond between two like atoms of a non-metal or metalloid to those atoms.", "The values leave out spin–orbit coupling.", "The remaining notes are on the crystal's structure and ground state.", "In our tests on oxides of divalent Mn or Ni, the gap in r²SCAN with a U was mostly too narrow, by up to 1.8 eV.", "r²SCAN+U can choose the wrong magnetic order, or give one to a crystal that really has none."], "structure": {"cell": {"a": 5.455, "c": 14.554}, "sites": [["Mn", "3a", 0, 0, 0], ["In", "3a", 0, 0, 0.2176], ["In", "3a", 0, 0, 0.718], ["Hf", "3a", 0, 0, 0.5068], ["O", "9b", 0.0003, 0.71, 0.6082], ["O", "9b", 0.0183, 0.3653, 0.7789]], "relaxed_in": "r²SCAN+U (U = 1.7 eV on Mn)", "starting_structure": "a calculated one from the Alexandria database"}, "values": {"mean_charges_e": {"Mn": 1.54, "In": 1.96, "Hf": 2.69, "O": -1.36}, "mean_basin_volumes_Å3": {"Mn": 10.4, "In": 12.0, "Hf": 10.2, "O": 13.4}}, "ground_state": {"method": "r²SCAN+U", "program": "our DFT code", "energy_above_hull_meV_per_atom": 57, "magnetic_order": "antiferromagnetic"}, "run_times": {"this_property": ["Our DFT code, r²SCAN+U single point with Bader charges (20 atoms, 196 k-points, spin-polarised): 43 s on 16 vCPUs (AMD EPYC)."]}}